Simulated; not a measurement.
{"material": "amorphous Si₅₆C₃₆H₈ at 2.192 g/cm³", "family": "covalent amorphous films", "design": {"base": "Si", "second": "H", "second_percent": 8, "third": "C", "third_percent": 36, "fourth": null, "fourth_percent": 0, "packing": 89}, "nominal_atomic_percent": {"C": 36.0, "H": 8.0, "Si": 56.0}, "method": "One cell of this glass, which learned potentials quenched from the melt and DFT then relaxed. One cell's values scatter about the glass's. Springs hindered gas molecules from forming while it was hot, and where there is Si they also hinder any O from bonding to C or H. The density is an input. So fast a quench leaves far more dangling bonds than a real film has, and the composition may really crystallise or unmix. VASP then calculated the cells in r²SCAN+rVV10 at one k-point, without spin. A cell counts as relaxed if no force is over 0.15 eV/Å. A learned potential proposes how the ions follow a strain or a field, and directions in which it slides are pinned. That can leave one cell's modulus a fifth too high. The moduli are Voigt's averages, an upper bound. Neighbours are counted within 0.4 Å of the sum of their covalent radii but not across four-membered rings, and their means are over the atoms other than hydrogen. The mean bond length averages each kind of bond's median, and leaves out bonds to hydrogen. The formation energy is from the elements' crystals and molecules, whose runs had their own cutoff and k-meshes, with no correction. The electrons' responses are plain r²SCAN's. The spectrum is of independent electrons on a finer mesh, with the empty bands raised by HSE06's shift. The index is at 633 nm, from ε∞ in a finite field, with that spectrum's dispersion. A defect's absorption can pull a cell's index below √ε∞.", "check_against_measurements": {"summary": "Against measurements on deposited films, at their measured densities, this method's mean error, and its root-mean-square error in a change, were: Young's modulus 15% high and 31% (9 cases, and 4 with no value); index 31% high and 76% (10 cases, and 7 with no value); dielectric constant κ 4% low and 23% (13 cases, and 1 with no value). Over amorphous materials of all sorts, they were 1% high and 2% for 50 bond lengths, and 1% high and 13% for 53 coordination numbers. The index did no better than predicting no change. No formation energy or thermal conductivity was compared.", "properties": {"Young's modulus": {"bar": "missed, with an error in a change of 31%, against a bar of 22% and 143% for predicting no change", "least_change_taken_as_resolved": "37%"}, "dielectric constant κ": {"bar": "missed, with an error in a change of 23%, against a bar of 15% and 40% for predicting no change", "least_change_taken_as_resolved": "27%"}, "mean bond length": {"bar": "missed, with an error in a change of 2.7% among films, against a bar of 2% and 22% for predicting no change", "least_change_taken_as_resolved": "4%"}, "mean coordination number": {"bar": "missed, with an error in a change of 13% (15% among films), against a bar of 10% and 69% for predicting no change", "least_change_taken_as_resolved": "17%"}}, "failed": {"refractive index": "an error in a change of 76%, against a bar of 3.5% and 18% for predicting no change"}}, "atoms_in_the_cell": {"C": 38, "H": 8, "Si": 59}, "density_g_per_cm3": 2.192, "youngs_modulus_gpa": 133.872, "mean_coordination": 3.897, "mean_bond_length_angstrom": 2.012, "formation_energy_ev_per_atom": 0.261, "pressure_gpa": -5.226, "bulk_modulus_gpa": 67.485, "shear_modulus_gpa": 57.241, "failures": [], "structure_from_the_learned_potential": {"cubic_cell_side_angstrom": 11.713, "positions_angstrom": {"C": [[3.884, 1.452, 10.873], [4.988, 8.414, 8.297], [8.105, 10.676, 0.49], [9.986, 8.306, 0.059], [11.379, 0.227, 3.623], [6.772, 6.256, 9.447], [4.136, 8.731, 1.863], [8.956, 6.9, 2.602], [6.645, 1.402, 10.847], [3.502, 11.03, 3.872], [10.219, 9.272, 2.843], [2.688, 11.211, 0.941], [5.381, 3.477, 8.998], [4.6, 0.583, 8.415], [3.022, 10.296, 6.699], [2.681, 10.229, 9.784], [8.079, 8.909, 9.586], [5.323, 0.046, 1.648], [6.959, 9.463, 2.981], [0.925, 1.383, 10.612], [1.719, 7.22, 8.896], [11.25, 11.131, 0.581], [6.047, 6.467, 3.104], [11.26, 3.659, 11.463], [10.28, 6.243, 9.529], [8.923, 5.548, 11.613], [11.592, 10.981, 6.647], [4.169, 7.367, 10.795], [6.849, 7.761, 0.468], [1.347, 9.029, 4.45], [6.278, 4.498, 11.708], [5.421, 10.239, 10.881], [11.391, 9.078, 9.133], [4.868, 8.587, 5.041], [7.761, 8.063, 5.104], [9.601, 1.372, 10.638], [8.177, 3.674, 9.157], [1.395, 8.497, 0.19]], "H": [[2.764, 6.366, 1.303], [1.898, 0.545, 8.137], [2.75, 2.713, 8.525], [1.471, 6.199, 4.513], [4.444, 4.499, 4.34], [7.818, 0.347, 2.873], [5.874, 6.097, 5.884], [3.325, 1.777, 2.687]], "Si": [[7.725, 5.533, 2.864], [10.757, 5.46, 11.294], [3.602, 0.346, 2.437], [8.555, 7.559, 6.656], [3.759, 11.52, 5.505], [7.005, 2.33, 5.781], [5.343, 0.285, 10.094], [6.621, 9.574, 4.861], [6.96, 7.835, 8.512], [4.331, 9.134, 9.925], [3.102, 3.182, 11.57], [10.893, 0.348, 5.377], [9.844, 9.931, 0.994], [9.562, 2.365, 8.981], [8.639, 7.162, 0.739], [11.21, 0.928, 1.875], [0.158, 10.13, 3.314], [10.773, 7.413, 2.736], [5.96, 6.463, 11.117], [7.43, 11.135, 6.636], [9.925, 8.154, 9.916], [1.123, 10.176, 1.154], [7.989, 4.319, 0.867], [5.019, 3.732, 1.158], [2.442, 0.245, 10.963], [11.597, 7.415, 0.589], [5.483, 0.721, 6.766], [0.561, 8.191, 7.722], [11.14, 0.291, 10.561], [6.67, 3.221, 10.288], [8.573, 8.532, 3.447], [5.455, 4.686, 3.262], [6.853, 3.606, 7.709], [5.92, 8.068, 2.095], [3.086, 7.657, 0.636], [0.892, 2.487, 0.479], [7.139, 9.377, 11.203], [0.129, 3.066, 9.709], [7.059, 11.085, 2.051], [4.026, 2.265, 9.109], [2.976, 11.264, 8.263], [4.399, 10.349, 0.825], [10.838, 6.772, 6.5], [3.415, 9.232, 3.746], [1.35, 8.842, 10.03], [3.59, 6.817, 9.05], [1.244, 9.787, 6.198], [5.413, 5.276, 8.495], [0.116, 5.768, 8.535], [0.465, 7.302, 4.564], [10.844, 10.747, 8.42], [9.015, 1.307, 6.61], [4.336, 9.022, 6.729], [5.397, 1.523, 0.549], [9.809, 2.544, 0.416], [8.428, 10.591, 8.759], [8.534, 5.432, 9.754], [8.141, 0.293, 10.798], [6.079, 7.117, 4.839]]}}, "structure_relaxed_by_dft": {"cubic_cell_side_angstrom": 11.713, "positions_angstrom": {"C": [[3.873, 1.49, 10.875], [5.061, 8.442, 8.278], [8.107, 10.678, 0.49], [9.989, 8.298, 0.069], [11.344, 0.206, 3.614], [6.785, 6.251, 9.44], [4.128, 8.761, 1.859], [8.962, 6.884, 2.611], [6.637, 1.401, 10.843], [3.466, 11.067, 3.886], [10.222, 9.25, 2.851], [2.679, 11.229, 0.941], [5.373, 3.488, 8.99], [4.592, 0.577, 8.419], [3.024, 10.285, 6.706], [2.684, 10.195, 9.789], [8.096, 8.917, 9.588], [5.313, 0.06, 1.637], [6.96, 9.487, 2.988], [0.915, 1.397, 10.635], [1.713, 7.195, 8.901], [11.245, 11.122, 0.566], [6.054, 6.502, 3.083], [11.239, 3.655, 11.491], [10.293, 6.227, 9.531], [8.908, 5.545, 11.598], [11.567, 10.951, 6.633], [4.18, 7.366, 10.792], [6.849, 7.774, 0.468], [1.368, 9.023, 4.43], [6.276, 4.507, 11.704], [5.426, 10.234, 10.874], [11.392, 9.066, 9.129], [4.868, 8.604, 5.035], [7.774, 8.067, 5.103], [9.591, 1.371, 10.641], [8.168, 3.659, 9.131], [1.394, 8.477, 0.188]], "H": [[2.797, 6.355, 1.326], [1.877, 0.518, 8.152], [2.747, 2.694, 8.515], [1.495, 6.204, 4.497], [4.588, 4.416, 4.422], [7.815, 0.393, 2.863], [5.914, 6.093, 5.88], [3.322, 1.81, 2.656]], "Si": [[7.717, 5.492, 2.929], [10.753, 5.455, 11.292], [3.603, 0.367, 2.437], [8.586, 7.588, 6.647], [3.797, 11.525, 5.517], [6.977, 2.399, 5.746], [5.339, 0.283, 10.084], [6.638, 9.585, 4.865], [6.971, 7.838, 8.53], [4.351, 9.123, 9.911], [3.058, 3.301, 11.612], [10.851, 0.322, 5.361], [9.844, 9.923, 0.988], [9.549, 2.341, 8.966], [8.632, 7.146, 0.746], [11.161, 0.927, 1.876], [0.162, 10.124, 3.298], [10.782, 7.409, 2.722], [5.973, 6.463, 11.107], [7.425, 11.152, 6.605], [9.929, 8.137, 9.927], [1.115, 10.175, 1.136], [7.976, 4.334, 0.887], [5.033, 3.739, 1.188], [2.444, 0.273, 10.976], [11.605, 7.383, 0.589], [5.483, 0.775, 6.767], [0.545, 8.164, 7.711], [11.131, 0.286, 10.567], [6.648, 3.234, 10.279], [8.569, 8.529, 3.448], [5.533, 4.679, 3.3], [6.813, 3.608, 7.69], [5.911, 8.088, 2.085], [3.092, 7.653, 0.64], [0.898, 2.505, 0.533], [7.141, 9.375, 11.207], [0.116, 3.032, 9.767], [7.057, 11.113, 2.048], [4.035, 2.269, 9.11], [2.976, 11.241, 8.277], [4.392, 10.368, 0.812], [10.852, 6.709, 6.475], [3.387, 9.251, 3.742], [1.349, 8.82, 10.033], [3.579, 6.781, 9.064], [1.254, 9.776, 6.193], [5.411, 5.287, 8.455], [0.138, 5.782, 8.551], [0.479, 7.301, 4.546], [10.842, 10.743, 8.42], [8.977, 1.302, 6.573], [4.35, 9.028, 6.733], [5.377, 1.534, 0.527], [9.766, 2.515, 0.44], [8.413, 10.592, 8.734], [8.533, 5.409, 9.746], [8.131, 0.294, 10.799], [6.086, 7.127, 4.83]]}}, "run_times": ["melt and quenches on learned NEPs in LAMMPS, and an anneal on PET-MAD-S 1.6, 6 runs (105 to 110 atoms): 2,515 to 2,701 s each on 4 vCPUs (Intel Xeon).", "r²SCAN+rVV10 relaxation in VASP, 6 runs (105 to 110 atoms): 324 to 1,068 s each on 16 vCPUs (AMD EPYC, Intel Xeon).", "r²SCAN response to a field in VASP, 3 runs (105 to 110 atoms): 1,860 to 2,554 s each on 16 vCPUs (AMD EPYC).", "r²SCAN response to a field in VASP (again, by damped steps, as the Born charges had missed their sum rule) (105 atoms): 8,225 s on 16 vCPUs (AMD EPYC).", "r²SCAN+rVV10 force constants in VASP, 3 runs (105 to 110 atoms): 699 to 1,003 s each on 16 vCPUs (AMD EPYC).", "r²SCAN+rVV10 elastic constants in VASP, 6 runs (105 to 110 atoms): 854 to 1,481 s each on 16 vCPUs (AMD EPYC, Intel Xeon).", "HSE06 levels in VASP, 4 runs (105 to 110 atoms): 124 to 706 s each on 16 vCPUs (AMD EPYC, Intel Xeon).", "r²SCAN optical spectrum in VASP, 4 runs (105 to 110 atoms): 390 to 1,032 s each on 16 vCPUs (AMD EPYC, Intel Xeon).", "r²SCAN response to a field in VASP, with no result: 49 s on 16 vCPUs (Intel Xeon)."]}